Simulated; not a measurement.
{"formula": "Ni12GaB5", "space_group": "Immm", "property": "plasma frequency and Fermi velocity", "method": {"name": "r²SCAN", "program": "The DFT code and BoltzTraP2 26.3.1", "known_error": "In our tests on 28 metals, its plasma frequencies missed the measured ones by 13% in the median and were mostly too high, most of all in the magnets Fe and FeSn, at 1.7 and 2.6 times the measured."}, "notes": ["BoltzTraP2 interpolated the bands from 512 irreducible k-points. The sums over the Fermi surface are at 300 K, without spin–orbit coupling. The plasma frequency is Drude's, unscreened. All electrons are taken to have one mean free path λ, which isn't calculated. Correlations that make electrons heavier are left out."], "structure": {"cell": {"a": 6.63, "b": 6.661, "c": 7.471}, "sites": [["Ni", "8l", 0, 0.1864, 0.2743], ["Ni", "8m", 0.3122, 0, 0.1764], ["Ni", "8n", 0.2162, 0.3173, 0], ["Ga", "2a", 0, 0, 0], ["B", "2c", 0.5, 0.5, 0], ["B", "4h", 0, 0.3492, 0.5], ["B", "4j", 0.5, 0, 0.3811]], "relaxed_in": "r²SCAN", "starting_structure": "a calculated one from the Alexandria database"}, "values": {"plasma_frequency_eV": 2.47, "rms_fermi_velocity_1e5_m_per_s": 2.19, "resistivity_times_mean_free_path_1e-16_ohm_m2": 19.4, "lowest_plasma_frequency_eV": 2.18, "highest_plasma_frequency_eV": 2.72, "resistivity_times_mean_free_path_along_best_axis_1e-16_ohm_m2": 16.9, "resistivity_times_mean_free_path_along_worst_axis_1e-16_ohm_m2": 22.8}, "ground_state": {"method": "r²SCAN", "program": "dft", "energy_above_hull_meV_per_atom": 39, "magnetic_order": "none"}, "notes_on_the_results": {"notes": ["The plasma frequency is 2.72 eV along b, 2.47 along a and 2.18 along c, with a root mean square of 2.47. On their own k-mesh, these sums have 0.45 states per eV and atom at the Fermi level.", "The resistivity times λ is 16.9 × 10⁻¹⁶ Ω m² along b, 19.5 along a and 22.8 along c, with a harmonic mean of 19.4."]}, "run_times": {"this_property": ["r²SCAN single point with band energies, 5 runs (18 atoms, 288 k-points): from 15 s (bands at 89 k-points) to 36 s (bands at 320 k-points) on 16 vCPUs (AMD EPYC), summing to 2.2 min.", "BoltzTraP2, band interpolation and Boltzmann transport, 3 runs (18 atoms, 10 bands): from 3 s (89 irreducible k-points) to 5 s (512 irreducible k-points) on 4 vCPUs (AMD EPYC), summing to 12 s.", "Together these used 37 vCPU-minutes."]}}